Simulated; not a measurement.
{"material": "amorphous Si₆₁B₃₉ oxynitride with 59% N", "family": "silicate glasses and oxynitrides", "design": {"base": "Si", "second": "B", "second_percent": 39, "third": null, "third_percent": 0, "fourth": null, "fourth_percent": 0, "nitrogen": 59}, "nominal_atomic_percent": {"B": 16.29, "N": 34.35, "O": 23.87, "Si": 25.48}, "method": "One cell of this glass, which learned potentials quenched from the melt and DFT then relaxed. One cell's values scatter about the glass's. Springs kept the hot anions from pairing. So fast a quench leaves more disorder than a real glass has, and the composition may really crystallise or unmix. VASP then calculated the cells in r²SCAN+rVV10 at one k-point, without spin. A cell counts as relaxed if no force is over 0.15 eV/Å. A learned potential proposes how the ions follow a strain or a field, and directions in which it slides are pinned. That can leave one cell's modulus a fifth too high. The moduli are Voigt's averages, an upper bound. Neighbours are counted within 1.32 times the cation's usual distance to its three nearest anions, and their means are over the cations. The mean bond length averages each kind of bond's median. The formation energy is from the elements' crystals and molecules, whose runs had their own cutoff and k-meshes, with no correction. The electrons' responses are plain r²SCAN's. The spectrum is of independent electrons on a finer mesh, with the empty bands raised by HSE06's shift. Tauc's line is fitted where α is 30,000 to 200,000 per cm, and no gap is given where it ends well below the cells' lowest transitions. The index is at 633 nm, from ε∞ in a finite field, with that spectrum's dispersion.", "check_against_measurements": {"summary": "Against measurements on dense films and bulk glasses of oxides and oxynitrides, this method's mean error, and its root-mean-square error in a change, were: density 1% low and 5% (45 cases); Young's modulus 18% low and 21% (29 cases); index 1% high and 3% (34 cases); dielectric constant κ 3% low and 37% (76 cases); Tauc gap 13% low and 23% (31 cases, and 1 with no value). Over amorphous materials of all sorts, they were 1% high and 2% for 50 bond lengths, and 1% high and 13% for 53 coordination numbers. No formation energy or thermal conductivity was compared.", "properties": {"density": {"bar": "met", "least_change_taken_as_resolved": "12%"}, "Young's modulus": {"bar": "missed, with an error in a change of 21% (23% among films), against a bar of 11% and 64% for predicting no change", "least_change_taken_as_resolved": "26%"}, "refractive index": {"bar": "missed, with an error in a change of 4.1% among films, against a bar of 3.5% and 19% for predicting no change", "least_change_taken_as_resolved": "7%"}, "dielectric constant κ": {"bar": "missed, with an error in a change of 37% (45% among films), against a bar of 15% and 90% for predicting no change", "least_change_taken_as_resolved": "57%"}, "Tauc gap": {"bar": "missed, with an error in a change of 23%, against a bar of 9% and 39% for predicting no change", "least_change_taken_as_resolved": "26%"}, "mean bond length": {"bar": "missed, with an error in a change of 2.7% among films, against a bar of 2% and 22% for predicting no change", "least_change_taken_as_resolved": "4%"}, "mean coordination number": {"bar": "missed, with an error in a change of 13% (15% among films), against a bar of 10% and 69% for predicting no change", "least_change_taken_as_resolved": "17%"}}}, "caution": "Some of these results are doubtful; see the notes after them.", "atoms_in_the_cell": {"B": 15, "N": 33, "O": 23, "Si": 25}, "density_g_per_cm3": 2.381, "youngs_modulus_gpa": 124.61, "mean_coordination": 3.625, "mean_bond_length_angstrom": 1.623, "formation_energy_ev_per_atom": -1.65, "bulk_modulus_gpa": 91.909, "shear_modulus_gpa": 48.904, "failures": [], "structure_from_the_learned_potential": {"cubic_cell_side_angstrom": 10.584, "positions_angstrom": {"B": [[9.202, 2.497, 2.377], [4.353, 2.574, 5.92], [3.911, 0.798, 10.329], [10.359, 6.307, 5.594], [6.819, 1.905, 2.657], [1.831, 7.109, 8.538], [7.083, 5.507, 3.113], [1.033, 3.794, 0.194], [3.938, 0.956, 7.849], [7.688, 9.372, 8.766], [1.0, 7.612, 2.599], [2.703, 3.609, 4.25], [8.777, 9.56, 0.569], [10.045, 9.37, 1.935], [1.754, 6.069, 4.173]], "N": [[1.386, 6.357, 2.735], [8.097, 9.467, 9.96], [2.311, 8.5, 8.701], [2.495, 9.729, 0.626], [0.058, 4.305, 9.888], [8.873, 8.532, 1.646], [5.091, 10.582, 0.265], [4.04, 3.332, 4.767], [3.688, 1.824, 0.798], [7.865, 6.694, 3.481], [3.233, 0.564, 9.074], [6.395, 2.528, 1.381], [9.035, 6.184, 5.881], [5.402, 9.954, 5.329], [2.917, 5.218, 4.007], [9.771, 10.504, 1.129], [7.314, 9.264, 7.44], [9.412, 1.821, 9.202], [8.082, 2.159, 3.266], [9.397, 4.367, 7.848], [0.512, 0.09, 9.521], [5.047, 7.768, 7.688], [1.009, 6.425, 5.275], [1.05, 2.392, 0.526], [4.436, 7.785, 10.518], [1.728, 0.96, 2.869], [3.897, 9.429, 2.654], [5.207, 0.281, 7.578], [0.751, 8.932, 2.568], [7.728, 0.805, 5.826], [5.727, 0.948, 2.996], [1.614, 2.934, 4.981], [3.457, 2.036, 6.925]], "O": [[6.558, 9.004, 3.052], [9.148, 2.339, 1.05], [5.632, 5.017, 0.135], [1.986, 4.703, 0.669], [2.966, 6.289, 8.668], [6.445, 7.141, 1.339], [0.779, 1.638, 7.215], [3.978, 5.952, 1.805], [7.495, 4.81, 2.021], [5.713, 2.376, 5.996], [6.88, 5.308, 7.188], [1.569, 4.116, 7.489], [10.042, 1.305, 4.859], [8.32, 3.509, 5.574], [0.626, 6.535, 8.288], [8.71, 8.797, 5.162], [2.576, 3.446, 2.659], [6.564, 7.375, 5.696], [9.773, 10.248, 7.204], [7.807, 3.982, 10.027], [4.586, 5.676, 6.056], [10.391, 2.914, 2.979], [5.905, 5.181, 3.786]], "Si": [[3.835, 7.664, 8.917], [10.384, 0.815, 8.199], [8.038, 7.318, 5.034], [5.121, 6.428, 0.756], [0.39, 4.9, 8.323], [5.783, 6.459, 6.781], [2.601, 5.151, 2.116], [8.342, 4.754, 6.639], [6.044, 0.819, 6.124], [6.837, 4.035, 0.722], [8.533, 2.007, 4.92], [0.669, 1.94, 3.972], [9.192, 3.502, 9.348], [5.358, 9.946, 3.594], [2.213, 9.981, 2.313], [4.157, 9.251, 0.864], [4.539, 4.941, 4.625], [5.211, 1.322, 1.386], [1.838, 2.708, 6.699], [5.591, 9.262, 6.998], [10.253, 1.298, 0.119], [2.008, 9.986, 9.552], [7.482, 7.895, 2.318], [2.264, 2.114, 1.646], [8.474, 9.934, 6.333]]}}, "structure_relaxed_by_dft": {"cubic_cell_side_angstrom": 10.573, "positions_angstrom": {"B": [[9.185, 2.52, 2.376], [4.348, 2.564, 5.908], [3.897, 0.789, 10.327], [10.365, 6.329, 5.597], [6.807, 1.912, 2.668], [1.827, 7.101, 8.504], [7.085, 5.494, 3.098], [1.028, 3.797, 0.203], [3.93, 0.953, 7.846], [7.665, 9.374, 8.765], [0.948, 7.592, 2.589], [2.695, 3.597, 4.249], [8.761, 9.573, 0.57], [10.038, 9.368, 1.931], [1.755, 6.083, 4.18]], "N": [[1.353, 6.345, 2.74], [8.061, 9.52, 9.96], [2.314, 8.489, 8.675], [2.493, 9.705, 0.621], [0.053, 4.308, 9.889], [8.873, 8.52, 1.624], [5.081, 10.571, 0.28], [4.035, 3.312, 4.754], [3.682, 1.824, 0.805], [7.868, 6.679, 3.466], [3.22, 0.565, 9.071], [6.367, 2.541, 1.395], [9.035, 6.175, 5.872], [5.399, 9.932, 5.326], [2.921, 5.235, 3.996], [9.764, 10.514, 1.142], [7.314, 9.238, 7.431], [9.408, 1.827, 9.195], [8.072, 2.165, 3.266], [9.394, 4.373, 7.844], [0.495, 0.074, 9.521], [5.041, 7.741, 7.668], [1.029, 6.479, 5.281], [1.044, 2.395, 0.535], [4.428, 7.771, 10.494], [1.731, 0.959, 2.873], [3.903, 9.41, 2.651], [5.195, 0.267, 7.582], [0.742, 8.924, 2.581], [7.72, 0.789, 5.813], [5.72, 0.944, 3.001], [1.603, 2.936, 4.988], [3.449, 2.024, 6.911]], "O": [[6.579, 8.998, 3.046], [9.126, 2.367, 1.046], [5.617, 5.012, 0.122], [1.986, 4.707, 0.675], [2.964, 6.268, 8.65], [6.435, 7.143, 1.33], [0.78, 1.618, 7.21], [3.973, 5.959, 1.801], [7.495, 4.804, 1.998], [5.713, 2.368, 6.003], [6.879, 5.289, 7.165], [1.572, 4.11, 7.496], [10.033, 1.283, 4.843], [8.323, 3.491, 5.576], [0.618, 6.533, 8.264], [8.716, 8.785, 5.148], [2.567, 3.445, 2.663], [6.561, 7.357, 5.674], [9.771, 10.227, 7.193], [7.78, 3.972, 9.992], [4.58, 5.655, 6.039], [10.38, 2.921, 2.983], [5.91, 5.163, 3.776]], "Si": [[3.83, 7.647, 8.897], [10.366, 0.806, 8.198], [8.043, 7.303, 5.018], [5.112, 6.423, 0.75], [0.392, 4.896, 8.326], [5.779, 6.438, 6.759], [2.595, 5.154, 2.127], [8.35, 4.749, 6.625], [6.04, 0.81, 6.125], [6.823, 4.031, 0.708], [8.526, 1.995, 4.915], [0.67, 1.94, 3.971], [9.179, 3.507, 9.334], [5.365, 9.923, 3.592], [2.21, 9.96, 2.312], [4.16, 9.232, 0.862], [4.539, 4.917, 4.605], [5.202, 1.32, 1.397], [1.837, 2.698, 6.706], [5.593, 9.239, 6.994], [10.235, 1.311, 0.129], [1.996, 9.971, 9.536], [7.489, 7.878, 2.307], [2.263, 2.116, 1.646], [8.472, 9.911, 6.326]]}}, "notes_on_the_results": {"known_limit": "Over the 6 cells of amorphous Si₆₁B₃₉ oxynitride with 59% N, 11 of the 97 B atoms have only two neighbours. The learned potential's fast quench often leaves such atoms, so boron's coordination here, and the properties that depend on it, needn't be a real glass's."}, "run_times": ["melt and quench on the learned potential PET-MAD-S 1.6 (with VASP's single points, to correct its pressure), 6 runs (96 to 103 atoms): 5,355 to 15,683 s each on 4 vCPUs (AMD EPYC).", "r²SCAN+rVV10 relaxation in VASP, 6 runs (96 to 103 atoms): 168 to 594 s each on 16 vCPUs (AMD EPYC, Intel Xeon).", "r²SCAN response to a field in VASP, 4 runs (98 to 103 atoms): 678 to 1,268 s each on 16 vCPUs (AMD EPYC, Intel Xeon).", "r²SCAN+rVV10 force constants in VASP, 4 runs (98 to 103 atoms): 332 to 756 s each on 16 vCPUs (AMD EPYC).", "r²SCAN+rVV10 elastic constants in VASP, 6 runs (96 to 103 atoms): 500 to 853 s each on 16 vCPUs (AMD EPYC, Intel Xeon).", "HSE06 levels in VASP, 4 runs (98 to 103 atoms): 99 to 153 s each on 16 vCPUs (AMD EPYC, Intel Xeon).", "r²SCAN optical spectrum in VASP, 4 runs (98 to 103 atoms): 280 to 573 s each on 16 vCPUs (AMD EPYC, Intel Xeon).", "r²SCAN response to a field in VASP (again, by damped steps, as the Born charges had missed their sum rule), 3 runs (98 to 103 atoms): 863 to 2,344 s each on 16 vCPUs (AMD EPYC, Intel Xeon)."]}